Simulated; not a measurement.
{"formula": "CaLa2C", "space_group": "P-3m1", "property": "relaxed structure and formation energy", "method": {"name": "r²SCAN", "program": "dft", "known_error": "On alloys and other crystals with few anions or none in our tests, it missed measured formation enthalpies by 0.05 eV per atom and volumes by 1.5% on average. Its competing phases and elements may have used any of our builds. Put on one zero, their energies agreed within 0.13 meV per atom in nine of ten, but about one magnetic run in fifty ended in another state."}, "notes": ["A learned potential took the relaxation's first steps, and DFT finished it. No distortion of lower symmetry was looked for, except any that an order of spins or orbitals brings, so the crystal may be unstable against one.", "The states at the Fermi level are averaged over about 0.1 eV."], "structure": {"cell": {"a": 3.797, "c": 10.193}, "sites": [["Ca", "1a", 0, 0, 0], ["La", "2d", "1/3", "2/3", 0.3586], ["C", "1b", 0, 0, 0.5]], "relaxed_in": "r²SCAN", "before_relaxation": {"source": "a calculated one from the Alexandria database", "space_group": "P-3m1", "cell": {"a": 3.78, "c": 10.163}, "sites": [["Ca", "1a", 0, 0, 0], ["La", "2d", "1/3", "2/3", 0.3582], ["C", "1b", 0, 0, 0.5]]}}, "values": {"formation_energy_eV_per_atom": null, "cohesive_energy_eV_per_atom": 4.55, "band_gap_eV": 0.0, "states_at_fermi_level_per_eV_per_atom": 0.69, "unenhanced_sommerfeld_coefficient_mJ_per_K2_per_mol_of_atoms": 1.64, "density_g_per_cm3": 4.3, "volume_Å3_per_atom": 31.81, "magnetic_order": "antiferromagnetic", "kind_of_order_is_decided_in_this_method": true, "net_moment_μB_per_formula_unit": 0.0, "dimensions_of_bonding": 3, "is_polar": false, "nearest_neighbours_Å": {"La–C": 2.62, "Ca–Ca": 3.8}, "neighbours": {"Ca": "6 Ca at 3.80 Å and 6 La at 4.26 Å [cuboctahedron]", "La": "3 C at 2.62 Å, 9 La (3 at 3.62 and 6 at 3.80 Å) and 3 Ca at 4.26 Å", "C": "6 La at 2.62 Å [CLa₆ octahedron]"}, "energy_above_hull_meV_per_atom": null}, "notes_on_the_results": {"notes": ["The energy above the hull has no value, since the competing phases weren't searched for spins that no one atom holds, which could lower them too. Nor were the elements, so the formation energy, which such spins could change by much of its size, has no value either.", "Through its 3 C, La shares edges with 3 La, and corners with 9 La (La–C–La 93 to 180°). That count leaves out Ca.", "The spin density's absolute value adds up to 0.89 μB per formula unit, and the moments within atomic spheres, without their signs, to 0.03. Before it's relaxed, this state lies 13.5 meV per atom below the one without spin. Another pattern of the spins is too close in energy to rank, so the pattern is in doubt, and with it the bands near the Fermi level. DFT often gives a metal weak moments that the real one lacks, so this one's may not be real."]}, "run_times": {"relaxation_and_ground_state": ["The learned potential PET-MAD, first guess at the structure, which DFT may not use (4 atoms): 9 s on 4 vCPUs (Intel Xeon).", "r²SCAN single point, 25 runs: from 5 s (4 atoms, 192 k-points, light settings) to 3.3 min (8 atoms, 972 k-points, spin-polarised) on 4 vCPUs, summing to 13 min.", "r²SCAN single point, 2 runs (8 atoms, 200 k-points, spin-polarised, light settings): 8 to 15 s each on 16 vCPUs.", "r²SCAN relaxation, 3 runs (4 atoms, spin-polarised): from 35 s (400 k-points, 5 steps) to 7.4 min (1,944 k-points, 4 steps) on 4 vCPUs (Intel Xeon), summing to 8.6 min.", "r²SCAN relaxation (4 atoms, 1,944 k-points, 4 steps): 10 s on 16 vCPUs (AMD EPYC).", "r²SCAN single point with band energies (4 atoms, 1,944 k-points, bands at 235 k-points, spin-polarised): 5.4 min on 4 vCPUs (Intel Xeon).", "Together these used 2.0 vCPU-hours."]}}